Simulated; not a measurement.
{"formula": "FePS", "space_group": "Pmn2_1", "property": "electric field gradients and quadrupole couplings", "method": {"name": "r²SCAN", "program": "dft", "known_error": "In our tests on 74 crystals, none a known magnet or with a U, 83 quadrupole couplings lay typically 10% from the measured ones, but small ones can be far off, and in four salts with nearly degenerate d orbitals Fe's Mössbauer splittings were mostly 1.6 to 3 times too large."}, "notes": ["The gradients are for atoms at rest. Vzz is the tensor's principal value of largest size. A coupling is the size of eQVzz/h, for the isotope's tabulated quadrupole moment Q (Stone, IAEA, INDC(NDS)-0833, 2021).", "The gradients are those of the magnetic state, whose order, uneven filling of the orbitals or slight distortion can give a site a gradient or an asymmetry that the structure's symmetry forbids. Where it makes a site's atoms differ, the largest is given. An NQR line leaves out the hyperfine field of that order, which would split it.", "The remaining notes are on the crystal's structure and ground state.", "r²SCAN can give a metal moments that are too large, or that the real one lacks, and can choose the wrong order."], "caution": "Some of these results are doubtful; see the notes after them.", "structure": {"cell": {"a": 3.141, "b": 4.658, "c": 5.519}, "sites": [["Fe", "2a", 0, 0.2488, 0], ["P", "2a", 0, 0.4357, 0.3701], ["S", "2a", 0, 0.0713, 0.6217]], "relaxed_in": "r²SCAN", "starting_structure": "a calculated one from the Open Quantum Materials Database"}, "values": {"sites": {"Fe": {"Vzz_1e21_V_per_m2": -9.1, "asymmetry": 0.59}, "P": {"Vzz_1e21_V_per_m2": 9.11, "asymmetry": 0.86}, "S": {"Vzz_1e21_V_per_m2": 8.06, "asymmetry": 0.02, "Vzz_axis": "towards a neighbouring P", "isotope": "33S", "quadrupole_coupling_size_MHz": 13.5, "highest_NQR_line_MHz": 6.76}}}, "ground_state": {"method": "r²SCAN", "program": "dft", "energy_above_hull_meV_per_atom": 28, "magnetic_order": "antiferromagnetic"}, "notes_on_the_results": {"notes": ["Among the atoms of S, Vzz lies along 2 different directions.", "By Löwdin's projections, S's p orbital along the axis of Vzz holds 1.31 electrons, and the two across it 1.55 each on average. These counts move charge from anions to cations, so they compare only between sites with like neighbours, and to about 0.03 electron. In our tests such counts followed large changes of a gradient, but not always those of about 10%.", "At Fe and P, a coarser mesh of k-points may change the gradient by up to a quarter, or by 0.04 × 10²¹ V/m² where it is small.", "Where the asymmetry is near 1, Vzz's sign and axis say little.", "The remaining notes are on the crystal's structure and ground state.", "The crystal lies 28 meV per atom above another structure of this formula, one from our own calculations in space group P2_1/c."]}, "run_times": {"this_property": ["r²SCAN single point with electric field gradients, 2 runs (6 atoms, spin-polarised): 50 s (2,240 k-points) and 2.9 min (4,862 k-points) on 16 vCPUs.", "r²SCAN single point (6 atoms, 1,152 k-points, spin-polarised): 49 s on 16 vCPUs (Intel Xeon).", "Together these used 72 vCPU-minutes."]}}